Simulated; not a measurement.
{"property": "core-level binding energies and their shifts (XPS)", "surface": "amorphous Al₂O₃ with 7.2 F per nm²", "species": "HfCl4 (hafnium tetrachloride), after a reaction on the surface. It is split into Cl3Hf (bonded to the surface's F and O) and Cl (bonded to the surface's Al). Within the adsorbate 1 Hf–Cl bond opened. Within the slab 1 Al–F and 2 Al–O bonds opened and 2 Al–O bonds formed.", "structure_from": "r²SCAN+rVV10 in our DFT code relaxed it, after a search with a learned potential. That search was for the whole adsorbate and met this product on the way, so other products may lie lower, and the barrier to it wasn't calculated. In that functional it lies at -1.91 eV from the clean slab and the free adsorbate.", "series": ["Core levels of the products of the adsorption of the compounds MCl4 on amorphous Al₂O₃ with 7.2 F per nm², changing the central atom M", "Core levels of the products of the adsorption of HfCl4 on amorphous Al₂O₃, changing how the surface is ended"], "slab": "The slab was cut from a glass that the learned potential PET-MAD-S 1.6 quenched from the melt, and that r²SCAN+rVV10 relaxed to zero stress. Its lower part is held, and carries three split water molecules. That potential placed the water, and annealed the slab, and r²SCAN+rVV10 then chose among several forms. The top's F atoms took the places of the hydroxyls from four split water molecules. Here its cell has 36 Al, 53 O, 8 F, 6 H, Hf and 4 Cl in all, on 1.11 nm², which makes 0.90 of the added species per nm². This is one patch of 1.1 nm² of one glass, whose sites differ from each other and from other patches'. The clean face is metastable, as a rearranged form of a slab of 103 atoms lies about 1.2 eV lower in r²SCAN+rVV10.", "definition": "A binding energy is the energy that takes one electron out of that atom's core shell, with the other electrons relaxed and the nuclei held, as in the main line of an X-ray photoelectron spectrum (XPS). It counts from the clean face's vacuum level, with the substrate's own lines held where they are on the clean face, as spectra are aligned in practice. A measured spectrum counts from the sample's Fermi level, and so lies several eV lower, so it's the distances between the lines here, the substrate's included, that compare with one. A shift is this line less the other, so that a positive one is a higher binding energy. Its initial-state part is the change in the depth of the shell's Kohn–Sham level without a hole, and its final-state part is the rest, which is negative where the hole is better screened. Satellites, multiplets and vibrations are left out.", "method": "Plane-wave PAW DFT in VASP 6.6.1, in r²SCAN, HSE06 and PBEsol, all on that one structure, with a cutoff of 450 eV, real-space projectors, Gaussian smearing of 0.05 eV, the Γ point, and the Coulomb kernel cut off across the vacuum. The PAW files are Al_GW, O, F, H, Hf_sv_GW and Cl_GW. Each energy is the difference of two self-consistent total energies, with and without the hole (ΔSCF). The hole is spherical and has no spin, and the rest of the core is frozen. The runs have no spin. The electron leaves the slab. Our own classical correction turns the thin slab, with a hole in every cell, into a thick solid with one hole. It treats the hole as a charge in a layered dielectric (after Komsa and Pasquarello, Phys. Rev. Lett. 110, 095505, 2013), whose permittivity is the slab's own answer to a field in r²SCAN. With a hole the bands' fillings are held, with few or no empty bands, so VASP's warnings of too few bands and of their order are expected. The energy is minimised until a step gains under 3 meV, or for at most 16 steps (twice, if those still gain over 30), in PBEsol from the ground state's orbitals, and then in each other functional from the last one's. That aims at the state which grows out of the ground state, though where the hole pulls an empty level down, electrons can drift into it. Charges are Bader's, from critic2, and count the hole's own. They're only a rough guide to a shift, since a hole makes its atom's basin swell, and the border between two atoms of one element moves easily. So a species' gain of Bader electrons overstates what the hole draws from the slab, most of all where its atom is bonded to the surface. A bond here is a distance within about 0.4 Å of the sum of two covalent radii.", "scale": "The calculation gives only differences, so each functional is made to match one measured line of each element, which no shift depends on: Hf 4f7/2 at 14.2 eV from the Fermi level in hafnium (as given by the X-Ray Data Booklet), with HSE06 made to match r²SCAN on HfCl4 gas instead; Cl 2p3/2 at 207.39 eV in HCl gas (as given by Beach, 1985); Al 2p3/2 at 72.7 eV from the Fermi level in aluminium (as given by Preobrajenski et al., 2021), with HSE06 made to match r²SCAN on AlCl3 gas instead; O 1s at 539.9 eV in H2O gas (as given by Ozaki et al., 2016); F 1s at 694.31 eV in HF gas (as given by Beach, 1985). ", "known_errors": "Our lab check was on OH, water and small molecules on oxides, half of them on TiO₂. r²SCAN missed 14 measured shifts between two lines of one element in one sample by 0.30 eV on average, or 11% of their mean size (HSE06 by 0.31 eV and PBEsol by 0.29 eV), and by 1.1 at most, and had the right sign in 14 of the 14 of 0.2 eV or more. It missed 4 distances between lines of unlike elements by 0.34 eV on average, or 0.16% (HSE06 by 0.26 eV and PBEsol by 0.53 eV), and by 0.5 at most. That met our own marks. It had no case like this one, with such a species on this sort of substrate, so these values' errors may be larger. A transition metal's own line in a compound is less sure: r²SCAN missed 6 measured shifts of Ti, Cr, Fe and Co between gases by 0.45 eV on average, or 18% (HSE06 by 0.30 eV). The scale of Hf and Al is set in a metallic crystal, and carries over to other materials less well. On such scales r²SCAN's binding energies of gases were off from measurements by -0.1 to +0.1 eV for Sn, -1.2 to -0.3 eV for Ti, -1.1 to -0.3 eV for Cr, +0.3 to +0.4 eV for Fe and +0.2 to +0.9 eV for Co (at most 0.3%), and no other element was tested. A distance between such a line and another element's has that error too, and shifts between like compounds should be surer. On the molecules by which we chose the PAW files, r²SCAN's shifts differed on average from those of all-electron PySCF, whose whole core relaxes, by 0.04 eV for Hf (2%; 3 molecules; 0.25 eV in the final-state part alone), 0.09 eV for Cl (3%; 7 molecules; 0.03 eV in the final-state part alone), 0.15 eV for Al (6%; 6 molecules; 0.09 eV in the final-state part alone), 0.03 eV for O (2%; 8 molecules; 0.05 eV in the final-state part alone) and 0.03 eV for F (3%; 8 molecules; 0.01 eV in the final-state part alone). In tests on a few insulators and semiconductors, a line moved by 0.03 eV on average and 0.16 at most with the holes twice as far apart, at the same coverage (21 holes, in PBEsol); by 0.03 eV on average and 0.10 at most with a thicker slab (9 holes, in PBEsol); by 0.01 eV on average and 0.08 at most with a finer k-mesh (15 holes, in PBEsol); by 0.03 eV on average and 0.13 at most with a cutoff of 600 eV and exact projectors (9 holes, in r²SCAN). Between our thin slabs of one compound, the distance of the substrate's own lines from each other varies by up to about 0.4 eV (0.7 in SrTiO₃). No shift of a surface species from a free molecule was checked against measurements, and such a one also has the error of the face's vacuum level. The lines are for this coverage, and include the field of the species in the other cells. In three PBEsol tests outside metals, a quarter of the coverage moved a line by 0.14 to 0.37 eV, or 14 to 27% of the species' change to the vacuum level. A line also depends on its structure: bonds 0.02 Å shorter moved one molecule's Hf 4f by 0.22 eV.", "not_calculated": "The lines of 5 further sorts of atom in or beside the species.", "substrate": {"about": "Its own lines are of a hole on one atom near the clean slab's middle, which is only 5 Å under its outermost atoms, moved by their initial-state shifts to the mean of that element's atoms there.", "binding_energy_eV": {"Al 2p3/2": {"r²SCAN": 81.18, "HSE06": 81.2, "PBEsol": 80.92}, "O 1s": {"r²SCAN": 537.72, "HSE06": 537.72, "PBEsol": 537.74}}, "standard_deviation_of_those_atoms'_levels_in_r²SCAN_eV": {"Al": 0.41, "O": 0.36}, "electronic_permittivity_in_the_slab's_middle_in_r²SCAN": 2.7, "change_of_the_vacuum_level_from_the_clean_face's_in_r²SCAN_eV": 0.05}, "lines": [{"line": "Hf 4f7/2", "atom": "Hf1", "which_is": "Hf in Cl3Hf, bonded to 3 Cl, and to 2 F and O of the surface", "atoms_like_it_with_itself": 1, "bond_lengths_ang": {"Cl": [2.32, 2.32, 2.33], "surface F": [2.2, 2.26], "surface O": [2.24]}, "height_over_the_clean_face's_outermost_heavy_atom_ang": 0.4, "binding_energy_eV": {"r²SCAN": 23.99, "HSE06": 24.03, "PBEsol": 23.52}, "shifts": [{"from": "free HfCl4's Hf bonded to 4 Cl", "eV": {"r²SCAN": -0.28, "HSE06": -0.24, "PBEsol": -0.37}, "initial-state_part_in_r²SCAN_eV": 0.49, "final-state_part_in_r²SCAN_eV": -0.77}], "in_r²SCAN": {"bader_charge_without_and_with_the_hole_e": [2.48, 2.52], "species'_gain_of_bader_electrons_with_the_hole": 0.26, "correction_for_the_hole's_images_already_included_eV": 3.07}}, {"line": "Cl 2p3/2", "atom": "Cl2", "which_is": "Cl, bonded to 2 Al of the surface", "atoms_like_it_with_itself": 1, "bond_lengths_ang": {"surface Al": [2.25, 2.46]}, "height_over_the_clean_face's_outermost_heavy_atom_ang": -1.3, "binding_energy_eV": {"r²SCAN": 205.79, "HSE06": 205.8, "PBEsol": 205.74}, "shifts": [{"from": "free HfCl4's Cl bonded to Hf", "eV": {"r²SCAN": -0.34, "HSE06": -0.35, "PBEsol": -0.4}, "initial-state_part_in_r²SCAN_eV": 0.42, "final-state_part_in_r²SCAN_eV": -0.76}], "in_r²SCAN": {"bader_charge_without_and_with_the_hole_e": [-0.82, -0.02], "species'_gain_of_bader_electrons_with_the_hole": 0.16, "correction_for_the_hole's_images_already_included_eV": 2.78}}, {"line": "Cl 2p3/2", "atom": "Cl3", "which_is": "Cl in Cl3Hf, bonded to Hf", "atoms_like_it_with_itself": 2, "bond_lengths_ang": {"Hf": [2.32]}, "height_over_the_clean_face's_outermost_heavy_atom_ang": 2.1, "binding_energy_eV": {"r²SCAN": 205.04, "HSE06": 205.07, "PBEsol": 205.03}, "shifts": [{"from": "free HfCl4's Cl bonded to Hf", "eV": {"r²SCAN": -1.08, "HSE06": -1.08, "PBEsol": -1.1}, "initial-state_part_in_r²SCAN_eV": -0.36, "final-state_part_in_r²SCAN_eV": -0.72}], "in_r²SCAN": {"bader_charge_without_and_with_the_hole_e": [-0.58, 0.12], "species'_gain_of_bader_electrons_with_the_hole": 0.15, "correction_for_the_hole's_images_already_included_eV": 3.2}}, {"line": "Cl 2p3/2", "atom": "Cl4", "which_is": "Cl in Cl3Hf, bonded to Hf", "atoms_like_it_with_itself": 1, "bond_lengths_ang": {"Hf": [2.33]}, "height_over_the_clean_face's_outermost_heavy_atom_ang": -0.4, "binding_energy_eV": {"r²SCAN": 205.33, "HSE06": 205.35, "PBEsol": 205.31}, "shifts": [{"from": "free HfCl4's Cl bonded to Hf", "eV": {"r²SCAN": -0.79, "HSE06": -0.8, "PBEsol": -0.83}, "initial-state_part_in_r²SCAN_eV": 0.12, "final-state_part_in_r²SCAN_eV": -0.91}], "in_r²SCAN": {"bader_charge_without_and_with_the_hole_e": [-0.6, 0.08], "species'_gain_of_bader_electrons_with_the_hole": 0.14, "correction_for_the_hole's_images_already_included_eV": 2.97}}, {"line": "Al 2p3/2", "atom": "Al5", "which_is": "surface Al bonded to 3 O and F, and to Cl of the species", "atoms_like_it_with_itself": 1, "bond_lengths_ang": {"O": [1.76, 1.78, 1.83], "F": [1.94], "species Cl": [2.25]}, "height_over_the_clean_face's_outermost_heavy_atom_ang": -3.0, "binding_energy_eV": {"r²SCAN": 81.05, "HSE06": 81.04, "PBEsol": 80.76}, "shifts": [{"from": "the substrate's own line", "eV": {"r²SCAN": -0.13, "HSE06": -0.16, "PBEsol": -0.16}, "initial-state_part_in_r²SCAN_eV": -0.15, "final-state_part_in_r²SCAN_eV": 0.02}], "in_r²SCAN": {"bader_charge_without_and_with_the_hole_e": [2.49, 2.9], "correction_for_the_hole's_images_already_included_eV": 2.7}}, {"line": "O 1s", "atom": "O6", "which_is": "surface O bonded to 2 Al, and to Hf of the species", "atoms_like_it_with_itself": 1, "bond_lengths_ang": {"Al": [1.76, 1.84], "species Hf": [2.24]}, "height_over_the_clean_face's_outermost_heavy_atom_ang": -1.7, "binding_energy_eV": {"r²SCAN": 537.95, "HSE06": 537.95, "PBEsol": 537.91}, "shifts": [{"from": "the substrate's own line", "eV": {"r²SCAN": 0.23, "HSE06": 0.23, "PBEsol": 0.16}, "initial-state_part_in_r²SCAN_eV": 0.32, "final-state_part_in_r²SCAN_eV": -0.09}], "in_r²SCAN": {"bader_charge_without_and_with_the_hole_e": [-1.57, -0.89], "correction_for_the_hole's_images_already_included_eV": 2.84}}, {"line": "F 1s", "atom": "F7", "which_is": "surface F bonded to Al, and to Hf of the species", "atoms_like_it_with_itself": 2, "bond_lengths_ang": {"Al": [1.73], "species Hf": [2.26]}, "height_over_the_clean_face's_outermost_heavy_atom_ang": -0.5, "binding_energy_eV": {"r²SCAN": 693.07, "HSE06": 693.03, "PBEsol": 692.91}, "in_r²SCAN": {"bader_charge_without_and_with_the_hole_e": [-0.85, -0.04], "range_of_the_like_atoms'_initial-state_shifts_from_this_one_eV": [0.0, 0.26], "correction_for_the_hole's_images_already_included_eV": 2.94}}, {"line": "Al 2p3/2", "atom": "Al8", "which_is": "surface Al bonded to 4 O, and to Cl of the species", "atoms_like_it_with_itself": 1, "bond_lengths_ang": {"O": [1.79, 1.81, 1.82, 1.86], "species Cl": [2.46]}, "height_over_the_clean_face's_outermost_heavy_atom_ang": -3.1, "binding_energy_eV": {"r²SCAN": 80.86, "HSE06": 80.86, "PBEsol": 80.58}, "shifts": [{"from": "the substrate's own line", "eV": {"r²SCAN": -0.32, "HSE06": -0.34, "PBEsol": -0.34}, "initial-state_part_in_r²SCAN_eV": -0.28, "final-state_part_in_r²SCAN_eV": -0.04}], "in_r²SCAN": {"bader_charge_without_and_with_the_hole_e": [2.48, 2.88], "correction_for_the_hole's_images_already_included_eV": 2.68}}], "agreement_of_the_functionals": {"shifts_whose_sign_they_agree_on": 7, "shifts_whose_sign_they_disagree_on": 0, "their_mean_span": "0.05 eV, or 12% of the shifts' mean size"}, "clean_face's_top_atoms'_binding_energies_in_r²SCAN_eV": ["F bonded to 2 Al, 0.0 Å deep: 692.31", "F bonded to 2 Al, 1.3 Å deep: 693.33", "Al bonded to 2 F and 2 O, 1.0 Å deep: 81.18", "Al bonded to 2 F and 2 O, 2.4 Å deep: 81.94", "O bonded to 3 Al, 2.1 Å deep: 537.58", "O bonded to 3 Al, 2.3 Å deep: 538.76", "F bonded to Al, 0.5 Å deep: 690.53", "F bonded to Al, 1.5 Å deep: 691.86", "Al bonded to 2 F and 3 O, 1.5 Å deep: 81.08", "Al bonded to F and 4 O, 2.0 Å deep: 82.10", "Al bonded to 4 O and 2 F, 2.7 Å deep: 81.97", "Al bonded to 4 O, 2.9 Å deep: 80.53", "Al bonded to 4 O, 2.7 Å deep: 81.53"], "structure": {"about": "In Å, with z along the outward normal. The atoms with lines are numbered, and the rest of the species and the slab's nearest atoms follow.", "cell_ang": [[10.363, 0.0, 0.0], [-0.074, 10.699, 0.0], [0.0, 0.0, 24.0]], "atoms": ["Hf1 0.00 0.00 0.00", "Cl2 2.49 2.88 -1.63", "Cl3 -0.68 -1.40 1.72", "Cl4 1.84 -1.18 -0.80", "Al5 3.43 1.86 -3.40", "O6 -0.33 0.94 -2.01", "F7 -1.89 -0.85 -0.89", "Al8 2.09 4.48 -3.45", "Cl 1.24 1.51 1.25", "Al -3.51 -0.37 -1.25", "O 3.34 3.41 -4.23", "Al -1.64 1.99 -1.49", "O 2.18 0.83 -4.12", "O 2.05 5.20 -5.09", "O 0.35 4.82 -3.09", "O 5.21 1.73 -3.80", "Al 0.39 0.72 -3.69", "O 3.22 5.75 -2.71", "F 4.03 0.28 -2.44", "F -1.49 1.61 0.18", "F 0.32 2.51 -3.88", "Al 5.32 -0.05 -3.66", "O -3.24 1.31 -1.86", "F -4.45 -0.46 0.09", "F 3.90 8.26 -2.14", "O -4.07 -1.22 -2.70", "F 0.91 7.22 -2.34", "O 0.70 -1.04 -3.89", "Al 3.71 4.40 -5.88", "Al 4.91 5.37 -3.18", "Al 2.63 7.43 -2.78", "O -1.85 3.60 -2.10", "Al 1.64 6.79 -5.44"]}, "run_times": ["the ground state of a slab in VASP, in PBEsol and then r²SCAN and then HSE06, with its answer to a field (108 atoms): 785 s on 16 vCPUs (AMD EPYC).", "a core hole of a slab in VASP, in PBEsol and then r²SCAN and then HSE06, 8 runs (108 atoms): 423 to 950 s each on 16 vCPUs (AMD EPYC, Intel Xeon)."]}